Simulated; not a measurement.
{"formula": "AlSbSe3", "space_group": "Cmc2_1", "property": "second-order optical susceptibility", "method": {"name": "r²SCAN perturbation theory to third order, for the electrons at low frequency with the ions held, on the structure from r²SCAN+rVV10", "program": "The DFT code, with our own scripts for the figures over directions", "known_error": "In our tests on 17 crystals with gaps over 1.5 eV in r²SCAN, a main entry was typically 15% from the one measured with infrared light and at worst 3 times it, in NaNO₂, and small entries were far rougher."}, "notes": ["The response has local fields but no excitons, and keeps r²SCAN's own gap, which is about 1.7 eV on its k-mesh, though a mesh can miss the band edges.", "d is half of χ⁽²⁾, in Voigt's notation with x, y and z along a, b and c. Symmetry, and Kleinman's at low frequency, gives the entries that aren't listed, and all change sign in the inverted crystal.", "A powder's d is Kurtz and Perry's root mean square over orientations, which ignores phase matching. The largest d is a size, without its sign.", "The values leave out spin–orbit coupling.", "The remaining notes are on the crystal's structure and ground state.", "The gap in r²SCAN+rVV10 is typically 20 to 30% too narrow, by our tests.", "With spin–orbit coupling a gap in r²SCAN+rVV10 is usually too narrow, so it needn't be nearer the real one than the gap without."], "caution": "The crystal's structure or ground state is in some doubt; see the notes after the results.", "values": {"powder_d_pm_per_V": 25.2, "largest_d_with_pump_and_harmonic_polarised_alike_pm_per_V": 35.6, "light_polarised_for_that_d": "at θ = 54° from z and φ = 90° from x", "d_pm_per_V": {"d32": -30.0, "d31": -19.4, "d33": -4.45}, "refractive_indices_for_light_polarised": {"along a": 3.154, "along b": 2.609, "along c": 2.85}, "miller_ratio_pm_per_V": 0.065}, "structure": {"cell": {"a": 3.969, "b": 21.925, "c": 6.336}, "sites": [["Al", "4a", 0, 0.1111, 0], ["Sb", "4a", 0, 0.3423, 0.0627], ["Se", "4a", 0, 0.0859, 0.3596], ["Se", "4a", 0, 0.2091, 0.8424], ["Se", "4a", 0, 0.4365, 0.3355]], "relaxed_in": "r²SCAN+rVV10", "starting_structure": "a calculated one from the Alexandria database"}, "ground_state": {"method": "r²SCAN+rVV10", "program": "dft", "energy_above_hull_meV_per_atom": 32, "magnetic_order": "none"}, "notes_on_the_results": {"notes": ["Miller's ratio is the powder's d over the cube of the mean linear susceptibility. The run bounds its own numerical error at 0.03 pm/V in an entry of d.", "The remaining notes are on the crystal's structure and ground state.", "In a separate calculation of its elastic constants at 0 K, a strain lowered the structure's energy, so it came out mechanically unstable. These values are for it undistorted."]}, "run_times": {"this_property": ["r²SCAN DFPT Raman tensors and χ⁽²⁾ with their ground state (10 atoms, 36 k-points, 243-point k-mesh for the density and further k-points of its own for the field's response): 5.4 min on 16 vCPUs (AMD EPYC)."]}}